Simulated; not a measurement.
{"formula": "PbTe", "space_group": "Fm-3m", "property": "refractive index and optical absorption", "method": {"name": "r²SCAN with spin–orbit coupling, by independent particles, with the shift that would give HSE06's gap without the coupling, and without excitons, local fields or phonons", "program": "dft"}, "notes": ["Optical spectrum by independent particles, in the DFT code with r²SCAN and spin–orbit coupling, on the structure that r²SCAN+rVV10 relaxed, without excitons, local fields or phonons. Each transition is smeared by 0.1 eV, which limits how well an onset is placed.", "The remaining notes are on the crystal's structure and ground state.", "The ground state's two gaps alone don't show whether spin–orbit coupling has inverted the bands.", "Without spin–orbit coupling, the gap in r²SCAN+rVV10 of a compound of Pb, Bi or Po can be far wider than the real one, as it is in PbTe and Bi₂Te₃.", "With spin–orbit coupling a gap in r²SCAN+rVV10 is usually too narrow, unless the bands are inverted, so it needn't be nearer the real one than the gap without."], "caution": "Some of these results are doubtful; see the notes after them.", "structure": {"cell": {"a": 6.49}, "sites": [["Pb", "4a", 0, 0, 0], ["Te", "4b", 0.5, 0.5, 0.5]], "relaxed_in": "r²SCAN+rVV10", "starting_structure": "a guess, made by putting other elements into a known structure and scaling its cell"}, "values": {"refractive_index_at_589_nm": null, "onset_of_direct_absorption_at_1_per_μm_eV": null}, "measured": ["The measured band gap is 0.19 eV, at 4 K, taken here to be of the form with space group Fm-3m (quoted by Romero et al., arXiv:0808.3152, 2008).", "The measured electronic permittivity is 33, from the infrared refractive index (quoted by Egerton, thesis, 1968).", "A measured gap includes the effects of vibrations and of spin–orbit coupling, which usually narrow it, and an optical one is lower again by the exciton's binding. Where the gap is indirect, a value that isn't said to be direct or indirect may be the lowest direct gap."], "ground_state": {"method": "r²SCAN+rVV10", "program": "dft", "energy_above_hull_meV_per_atom": 0, "magnetic_order": "none"}, "notes_on_the_results": {"notes": ["Since the unshifted direct gap with the coupling is so narrow, none of the figures in these notes is given as a value.", "Every transition is moved up by 0.10 eV, which without the coupling would make the least direct gap 1.15 eV, as in HSE06. The coupling narrows r²SCAN's least direct gap by 0.95 eV, to 0.10 eV, which the shift makes 0.20 eV. It narrows r²SCAN's band gap by 0.95 eV, and the same change turns the 1.15 eV in HSE06 into 0.20 eV.", "Averaged over polarisations, absorption reaches 1 per μm (10⁴ cm⁻¹) at 0.20 eV, which is at the band gap of 0.20 eV, and 10 per μm at 0.87 eV. At 589 nm (2.10 eV) it is 115 per μm.", "Up to 7 eV, the mean ε₂, smoothed by 0.1 eV, has peaks of 57 at 2.1 eV and 4.5 at 6.4 eV.", "With the ions held, the mean permittivity is 47.94 in the static limit, for a long-wave index of 6.92. At 589 nm the refractive index is 5.79. That photon's energy lies above the direct gap, so the index there is the real part of a complex one, and can change fast with the wavelength. The index doesn't rise from 656 nm to 486, where it is 6.22 and 2.48, so it has no Abbe number.", "Sunlight (AM1.5G) offers 69.0 mA/cm² above the band gap of 0.20 eV, of which a film 500 nm thick on a mirror, with no reflection at its front, absorbs 68.7. With only the radiative loss of a perfect absorber with that gap, the film's efficiency would be 1.5%.", "Without the coupling, by the same functional and shift, absorption would reach 1 per μm at 1.36 eV, which is 0.21 eV above its band gap of 1.15 eV; at 589 nm the absorption would be 73 per μm and the index 8.03; the film's efficiency would be 28.1%.", "The shift exceeds the unshifted direct gap with the coupling, so the strength of the absorption near the edge is uncertain. With the coupling the unshifted direct gap is under 0.15 eV. In this sum one k-point at so narrow a gap stands for its whole cell of the mesh, or is missed, so the absorption near the edge and the permittivity can be out several times over.", "The remaining notes are on the crystal's structure and ground state.", "The crystal's relaxation began in space group R3m with 2 atoms in the primitive cell, and ended within 0.03 Å of the higher symmetry of space group Fm-3m.", "The crystal's strongest bonds, judged by their lengths, formed layers before its relaxation, and now form a three-dimensional network."], "on_the_method": {"known_error": "Our tests don't cover a spectrum that fails its checks."}}, "run_times": {"this_property": ["r²SCAN single point, 2 runs (2 atoms): 5 s (5×5×5 k-mesh) and 6 s (8×8×8 k-mesh) on 4 vCPUs (AMD EPYC).", "r²SCAN single point with band energies, 2 runs (2 atoms, 5×5×5 k-mesh): 4 s (bands at 47 k-points) and 4 s (bands at 13 k-points) on 4 vCPUs (AMD EPYC).", "HSE06 single point with band energies (2 atoms, 6×6×6 k-mesh, bands at 1 k-point): 6 s on 16 vCPUs (AMD EPYC).", "r²SCAN+SOC single point with band energies (2 atoms, 5×5×5 k-mesh, with a search for the band edges over many further k-points): 6 s on 4 vCPUs (AMD EPYC).", "r²SCAN+SOC ground state and band symmetries (2 atoms, 6×6×6 k-mesh): 7 s on 16 vCPUs (AMD EPYC).", "r²SCAN+SOC single point with independent-particle optics (2 atoms, 7×7×7 k-mesh, 35×35×35 k-mesh for the optics, 56 bands): 57 s on 16 vCPUs (AMD EPYC).", "r²SCAN single point with independent-particle optics, 2 runs (2 atoms, 28 bands): 14 s (6×6×6 k-mesh, k·p interpolation between the k-points) and 28 s (7×7×7 k-mesh, 35×35×35 k-mesh for the optics) on 4 vCPUs (AMD EPYC).", "Together these used 23 vCPU-minutes."]}}